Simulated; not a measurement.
{"formula": "CuSCN", "space_group": "R3m", "property": "piezoelectric response", "method": {"name": "r²SCAN, from the Berry phases and stresses of strained cells, the Born charges and the vibrations at Γ, at 0 K", "program": "dft", "known_error": "In our tests of r²SCAN on three crystals like wurtzite, d₃₃ was 2 to 20% from the measured one, and a soft crystal's coefficients, or those whose electrons' and atoms' parts largely cancel, can be much further off."}, "notes": ["The coefficients are the independent ones of one domain, in Voigt's notation, with x along a and y in the plane of a and b. e is for a held strain, and d for a free crystal.", "The remaining notes are on the crystal's structure and ground state.", "r²SCAN puts Cu's and Ag's filled d levels too high, so such a compound's gap is typically 0.6 to 1.1 eV too narrow, and can close."], "caution": "Some of these results are doubtful; see the notes after them.", "structure": {"cell": {"a": 3.788, "c": 16.378}, "sites": [["Cu", "3a", 0, 0, 0], ["C", "3a", 0, 0, 0.1861], ["N", "3a", 0, 0, 0.115], ["S", "3a", 0, 0, 0.2876]], "relaxed_in": "r²SCAN", "starting_structure": "a calculated one from the Materials Project"}, "values": {"largest_longitudinal_e_C_per_m2": 0.07, "largest_longitudinal_d_pC_per_N": 2.5, "largest_shear_d_pC_per_N": 5.2, "size_of_hydrostatic_d_pC_per_N": 1.0, "largest_longitudinal_g_mV_m_per_N": 57.3, "largest_thickness_coupling_k2_percent": 0.1, "largest_shear_thickness_coupling_k2_percent": 0.4, "largest_clamped_film_e31f_C_per_m2": 0.08, "largest_harvesting_figure_GPa": 0.1, "e_C_per_m2": {"e15": 0.02, "e22": 0.05, "e31": -0.04, "e33": -0.07}, "d_pC_per_N": {"d15": 3.2, "d22": 2.0, "d31": -0.4, "d33": -0.2}, "elastic_constants_GPa": {"C11": 58.2, "C12": 32.8, "C13": 35.9, "C33": 223, "C44": 7.4, "C14": 1.8}}, "ground_state": {"method": "r²SCAN", "program": "dft", "energy_above_hull_meV_per_atom": 286, "magnetic_order": "none"}, "notes_on_the_results": {"notes": ["The longitudinal e is largest in size along c, at −0.07 C/m². Of that, −0.26 comes from the electrons with the atoms held, and +0.19 from the atoms' shifts, to which the vibration at 275 cm⁻¹ (47% Cu and 38% S, by kinetic energy) gives +0.26.", "A plate's most nearly longitudinal thickness vibration has a coupling k² of up to 0.1%, with the plate's normal along (x, y, z) = (0.00, −1.00, 0.08). Along it, the static permittivity with the cell held is 4.8, and the stiffness against stretching is 59 GPa. A shear thickness vibration's k² is up to 0.4%, with the normal along (x, y, z) = (0.52, 0.83, 0.20).", "In a film that its substrate holds in the plane, the transverse coefficient e₃₁,f, which is the charge on its faces for a stretch in the plane, is up to 0.08 C/m² in size, with the film's normal along (x, y, z) = (0.00, 1.00, 0.09). The harvesting figure e₃₁,f²/ε is up to 0.1 GPa, with the normal along (x, y, z) = (0.00, 1.00, 0.08), where the film's relative permittivity is 4.8.", "In size, the largest longitudinal d is 2.5 pC/N, along (x, y, z) = (0.00, 0.95, 0.33). The largest voltage coefficient g of a plate with electrodes on its faces, which is d over the free crystal's permittivity, both along its normal, is 57.3 mV m/N, along (x, y, z) = (0.00, 0.96, 0.28). The largest shear coefficient of any cut is 5.2 pC/N in size, with the field along a, and the shear in a plane that contains the field. The hydrostatic coefficient, which is the polarisation that an equal pressure on all sides gives, is 1.0 pC/N in size. For a field along the polar axis, in whichever sense gives the larger result, the least of the three principal strain coefficients is 0.2 pC/N. That is no further from zero than its error of 0.8 pC/N, so its sign isn't settled.", "No total e here reaches 0.1 C/m², and two programs' values can differ by 0.02 C/m², so e and the figures that follow from it are rough."]}, "run_times": {"this_property": ["r²SCAN DFPT Γ-point phonons, permittivity and Born charges with their ground state (4 atoms, 196 k-points, 256-point k-mesh for the field's response in a reduced basis): 2.8 min on 4 vCPUs (AMD EPYC).", "r²SCAN single point with Berry-phase polarisation, 5 runs (4 atoms, 7×7×7 k-mesh): 8 to 17 s each on 4 vCPUs, summing to 62 s.", "Together these used 15 vCPU-minutes."]}}